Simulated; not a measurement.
{"formula": "FeOCl", "space_group": "Pmmn", "property": "the elastic constants, and the bulk, shear and Young's moduli", "method": {"name": "small strains, starting from the crystal as relaxed in r²SCAN+U+rVV10 (U = 2.5 eV on Fe)", "program": "our DFT code", "run_in": "r²SCAN+U+rVV10", "as_run": ["Our DFT code strained the relaxed crystal, in r²SCAN+U+rVV10."], "by_quantity": ["bulk modulus: r²SCAN+U+rVV10, Hill's mean"], "in_general": "The cell is strained slightly along each independent direction, its atoms are relaxed, and the elastic constants are read from the stresses, in the ground state's own method and magnetic order. The moduli are Hill's means for a dense polycrystal at 0 K. They say how a perfect crystal gives at first, and nothing of when it yields or breaks. Our DFT code, VASP or ABINIT gives the forces and stresses, and our own scripts fit the constants to them. Outside our DFT code they also relax the atoms, and they correct VASP's stress for its cutoff."}, "caution": "Some of these results are doubtful; see the notes after them.", "structure": {"origin_choice": 2, "cell": {"a": 3.297, "b": 3.779, "c": 7.9}, "sites": [["Fe", "2a", 0.25, 0.25, 0.1155], ["O", "2b", 0.25, 0.75, 0.048], ["Cl", "2b", 0.25, 0.75, 0.668]], "relaxed_in": "r²SCAN+U+rVV10 (U = 2.5 eV on Fe)", "starting_structure": "a measured one from the Crystallography Open Database"}, "values": {"bulk_modulus_in_GPa": 44, "shear_modulus_in_GPa": 28, "Young's_modulus_in_GPa": 70}, "notes_on_the_results": {"notes": ["Our DFT code strained the relaxed crystal, in r²SCAN+U+rVV10.", "Elastic constants in GPa (atoms relaxed under strains of about 1%, x along a and y in the plane of a and b, averaged over magnetic domains): C₁₁ = 159, C₁₂ = 54.5, C₁₃ = 15.1, C₂₂ = 155, C₂₃ = 15.3, C₃₃ = 33.7, C₄₄ = 13.3, C₅₅ = 15.7, C₆₆ = 58.2.", "A polycrystal, by Hill's mean: bulk modulus 44.0 GPa, shear modulus 28.5 GPa, Young's modulus 70.3 GPa, Poisson's ratio 0.23. The crystal is so anisotropic that the mean is only a rough guide, since Reuss's and Voigt's bounds put the bulk modulus between 30.6 and 57.5 GPa and the shear modulus between 22.0 and 35.0 GPa."]}, "run_times": {"this_calculation": ["Our DFT code, r²SCAN+U+rVV10 relaxation in a fixed cell for the elastic constants, 9 runs (12 atoms, 90 k-points, spin-polarised): from 12 s (1 step) to 86 s (6 steps) on 16 vCPUs, summing to 7.3 min."]}}